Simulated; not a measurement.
{"formula": "Sr11Os4O24", "space_group": "C2/c", "property": "magnetic ground state among collinear orders", "method": {"name": "r²SCAN", "program": "dft", "known_error": "On insulators without a U in our tests, it told rightly whether a magnet has a net moment or is an antiferromagnet in 124 of 135, missed measured ordered moments by 0.4 μB on average, and gave an order to 9 of 22 that really have none. Its competing phases and elements may have used any of our builds. Put on one zero, their energies agreed within 0.13 meV per atom in nine of ten, but about one magnetic run in fifty ended in another state."}, "notes": ["The moments are spins alone, and a site's is that within a sphere whose radius is about 0.4 of its atom's shortest bond. That holds only a third to three quarters of a 4d or 5d ion's spin.", "A label such as Os1 counts that element's sites, in the structure's order.", "The values with spin–orbit coupling rest on a further run, with no atom moved and the spins started along c. All the others leave it out.", "The ground state's band edges weren't searched for again with spin–orbit coupling, so its gap with that may be too wide. The ground state's two gaps alone don't show whether spin–orbit coupling has inverted the bands.", "The magnetic orders were compared without spin–orbit coupling, which is strong on Os, and can change which is lowest."], "caution": "Some of these results are doubtful; see the notes after them.", "structure": {"cell": {"a": 16.53, "b": 16.03, "c": 11.689, "beta": 134.98}, "sites": [["Sr", "4e", 0, 0.1121, 0.25], ["Sr", "4e", 0, 0.6383, 0.25], ["Sr", "4e", 0, 0.8766, 0.25], ["Sr", "8f", 0.0238, 0.2809, 0.4876], ["Sr", "8f", 0.2049, 0.1372, 0.1922], ["Sr", "8f", 0.2135, 0.469, 0.4395], ["Sr", "8f", 0.237, 0.1127, 0.7821], ["Os", "4a", 0, 0, 0], ["Os", "4b", 0, 0.5, 0], ["Os", "4c", 0.25, 0.25, 0], ["Os", "4d", 0.25, 0.25, 0.5], ["O", "8f", 0.0128, 0.1176, 0.537], ["O", "8f", 0.075, 0.4161, 0.1534], ["O", "8f", 0.0973, 0.4759, 0.9709], ["O", "8f", 0.1042, 0.4213, 0.6672], ["O", "8f", 0.116, 0.0027, 0.5039], ["O", "8f", 0.1205, 0.0181, 0.239], ["O", "8f", 0.1234, 0.2262, 0.2766], ["O", "8f", 0.1325, 0.2687, 0.0037], ["O", "8f", 0.1376, 0.2529, 0.7724], ["O", "8f", 0.1723, 0.334, 0.4983], ["O", "8f", 0.1872, 0.1712, 0.5414], ["O", "8f", 0.2255, 0.1326, 0.9886]], "relaxed_in": "r²SCAN", "starting_structure": "a measured one from the Crystallography Open Database"}, "values": {"magnetic_order": "antiferromagnetic", "kind_of_order_is_decided_in_this_method": true, "net_moment_μB_per_formula_unit": 0.0, "site_moments_μB": {"Os1": [0.82, -0.82], "Os2": [0.41, -0.41], "Os3": [0.79, -0.79], "Os4": [0.42, -0.42], "O1": [0.07, -0.07], "O3": [0.07, -0.07], "O4": [0.08, -0.08], "O5": [0.07, -0.07], "O6": [0.1, -0.1], "O7": [0.07, -0.07], "O8": [0.1, -0.1], "O9": [0.06, -0.06], "O11": [0.08, -0.08], "O12": [0.07, -0.07]}, "with_spin_orbit": {"sizes_of_spin_moments_μB": {"Os": {"from": 0.37, "to": 0.78}}}, "without_it_on_the_same_k_points": {"sizes_of_spin_moments_μB": {"Os": {"from": 0.41, "to": 0.82}}}, "list_of_orders": [{"order": "the ground state's order (spins opposed in half of the Os–Os pairs at 5.76 Å and 3/4 at 5.85 Å)", "energy_meV_per_magnetic_atom": -6.9}, {"order": "spins opposed in half of the Os–Os pairs at 5.76 Å and half at 5.85 Å", "energy_meV_per_magnetic_atom": -5.1}, {"order": "spins opposed in half of the Os–Os pairs at 5.76 Å and all at 5.85 Å", "energy_meV_per_magnetic_atom": -4.9}, {"order": "spins opposed in 3/8 of the Os–Os pairs at 5.76 Å and half at 5.85 Å", "energy_meV_per_magnetic_atom": -4.3}, {"order": "parallel spins", "energy_meV_per_magnetic_atom": 0}, {"order": "spins opposed in all of the Os–Os pairs at 5.76 Å and none at 5.85 Å", "energy_meV_per_magnetic_atom": 7.1}]}, "ground_state": {"method": "r²SCAN", "program": "dft", "energy_above_hull_meV_per_atom": 0}, "notes_on_the_results": {"notes": ["By their coarse meshes of k-points, the list's energies can be several meV off.", "The crystal's structure is within 0.1 Å of space group I4_1/a.", "Spins are opposed in half of the Os1–Os3 pairs at 5.76 Å and in half of the Os1–Os4 pairs at 5.76 Å.", "This is the lowest state found from 40 collinear starts. The list's distances and energies, per magnetic atom, are from rougher runs with fewer k-points, on the structure relaxed from parallel spins. With the two compared states relaxed and with the full k-points, this state lies 7.4 meV per magnetic atom below parallel spins. The list leaves out further states, from −3.5 up. The atoms that count as magnetic here are 3/4 of the Os.", "Without a U, the gap in r²SCAN of a compound with moments on an open d shell can be several times too narrow."]}}